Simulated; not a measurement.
{"formula": "Ni6GeSb", "space_group": "Pmm2", "property": "Bader charges", "method": {"name": "r²SCAN, with Bader's analysis of the density", "program": "our DFT code", "known_error": "In our tests on over 100 crystals, our DFT code's and VASP's mean charges of an element differed by 0.01 e in the median, and by about 0.3 e at most, in perchlorates, where our DFT code's match a calculation with all the electrons."}, "notes": ["A Bader charge is not an oxidation state: in a salt it's usually smaller, and in an alloy it also counts how the atoms share the space.", "Our own script averages the atoms' charges, and gives any maximum of the density on a bond between two like atoms of a non-metal or metalloid to those atoms.", "Electrons between the atoms, as in an electride, count as an atom's unless the density has a maximum there.", "The values leave out spin–orbit coupling."], "caution": "The crystal's structure or ground state is in some doubt; see the notes after the results.", "values": {"mean_charges_e": {"Ni": -0.08, "Ge": 0.13, "Sb": 0.33}, "mean_basin_volumes_Å3": {"Ni": 10.9, "Ge": 13.1, "Sb": 15.8}}, "structure": {"cell": {"a": 4.151, "b": 5.188, "c": 4.381}, "sites": [["Ni", "1a", 0, 0, 0], ["Ni", "1d", 0.5, 0.5, 0.3651], ["Ni", "2g", 0, 0.2597, 0.5149], ["Ni", "2h", 0.5, 0.2587, 0.867], ["Ge", "1b", 0, 0.5, 0.0067], ["Sb", "1c", 0.5, 0, 0.3715]], "relaxed_in": "r²SCAN", "starting_structure": "a calculated one, made by putting other elements into a structure from the Materials Project or the Crystallography Open Database and relaxing it with the learned potential PET-OMat"}, "ground_state": {"method": "r²SCAN", "program": "our DFT code", "energy_above_hull_meV_per_atom": 48, "magnetic_order": "none"}, "notes_on_the_results": {"notes": ["The remaining notes are on the crystal's structure and ground state.", "Another structure of this formula, one from Alexandria in space group P4/mmm, lies 24 meV per atom below the crystal."]}, "run_times": {"this_property": ["Our DFT code, r²SCAN single point with Bader charges (8 atoms, 896 k-points): 2.0 min on 4 vCPUs (Intel Xeon)."]}}